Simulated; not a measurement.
{"formula": "TlFeP3O9", "space_group": "P1", "property": "Bader charges", "method": {"name": "r²SCAN+U (U = 2.5 eV on Fe), with Bader's analysis of the density", "program": "our DFT code", "known_error": "In our tests on over 100 crystals, our DFT code's and VASP's mean charges of an element differed by 0.01 e in the median, and by about 0.3 e at most, in perchlorates, where our DFT code's match a calculation with all the electrons."}, "notes": ["Sites are numbered by element in the order of the structure's list, and are given only where an element's atoms differ by 0.05 e or more.", "A Bader charge is not an oxidation state: in a salt it's usually smaller, and in an alloy it also counts how the atoms share the space.", "Our own script averages the atoms' charges, and gives any maximum of the density on a bond between two like atoms of a non-metal or metalloid to those atoms.", "The values leave out spin–orbit coupling.", "The remaining notes are on the crystal's structure and ground state.", "In our tests on oxides, the gap in r²SCAN with a U missed measured ones by 0.5 eV on average, and was about as often too wide as too narrow.", "With spin–orbit coupling a gap in r²SCAN+U is usually too narrow, so it needn't be nearer the real one than the gap without.", "r²SCAN+U can choose the wrong magnetic order, or give one to a crystal that really has none.", "With a U, an order of the d orbitals can distort a crystal far more than it really does."], "caution": "The crystal's structure or ground state is in some doubt; see the notes after the results.", "structure": {"cell": {"a": 6.452, "b": 6.478, "c": 6.504, "alpha": 107.33, "beta": 107.38, "gamma": 107.54}, "sites": [["Tl", "1a", 0, 0, 0], ["Fe", "1a", 0.5084, 0.508, 0.5097], ["P", "1a", 0.4056, 0.9903, 0.5482], ["P", "1a", 0.5475, 0.4065, 0.9894], ["P", "1a", 0.9882, 0.5477, 0.4055], ["O", "1a", 0.1305, 0.7954, 0.3975], ["O", "1a", 0.1479, 0.426, 0.4481], ["O", "1a", 0.3959, 0.1338, 0.7928], ["O", "1a", 0.42, 0.4444, 0.1431], ["O", "1a", 0.4467, 0.1458, 0.4227], ["O", "1a", 0.5655, 0.8707, 0.6016], ["O", "1a", 0.6063, 0.5697, 0.8748], ["O", "1a", 0.7936, 0.3948, 0.1338], ["O", "1a", 0.8683, 0.5982, 0.5655]], "relaxed_in": "r²SCAN+U (U = 2.5 eV on Fe)", "starting_structure": "a guess, made by putting other elements into another crystal's structure, and relaxing or resizing it with learned potentials"}, "values": {"mean_charges_e": {"Tl": 0.89, "Fe": 1.59, "P": 3.86, "O": -1.56}, "charges_of_unlike_sites_e": {"O1": -1.61, "O2": -1.54, "O3": -1.61, "O4": -1.54, "O5": -1.54, "O6": -1.54, "O7": -1.54, "O8": -1.61, "O9": -1.54}, "mean_basin_volumes_Å3": {"Tl": 30.5, "Fe": 9.4, "P": 3.0, "O": 16.6}}, "ground_state": {"method": "r²SCAN+U", "program": "our DFT code", "energy_above_hull_meV_per_atom": 0, "magnetic_order": "antiferromagnetic"}, "notes_on_the_results": {"notes": ["The basins leave out 11% of the cell, where the density is under 0.001 electrons per bohr³.", "The remaining notes are on the crystal's structure and ground state.", "The crystal's structure is within 0.1 Å of space group R3.", "The crystal's relaxation began in space group R3 with 14 atoms in the primitive cell, and didn't keep that symmetry."]}, "run_times": {"this_property": ["Our DFT code, r²SCAN+U single point with Bader charges (28 atoms, 90 k-points, spin-polarised): 2.0 min on 16 vCPUs (Intel Xeon)."]}}